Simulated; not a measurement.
{"formula": "BeVSi2O6", "space_group": "C2/c", "property": "relaxed structure and formation energy", "method": {"name": "r²SCAN+U (U = 1 eV on V)", "program": "dft", "known_error": "On oxides and halides with a U in our tests, it missed measured formation enthalpies by 0.03 eV per atom and volumes by 1% on average. Its competing phases and elements may have used any of our builds. Put on one zero, their energies agreed within 0.13 meV per atom in nine of ten, but about one magnetic run in fifty ended in another state."}, "notes": ["A learned potential took the relaxation's first steps, and DFT finished it. No distortion of lower symmetry was looked for, except any that an order of spins or orbitals brings, so the crystal may be unstable against one.", "The hull is built from a list of measured and predicted phases of these elements, in the same method. Most of those were relaxed by a learned potential and then loosely by DFT, which in a few left the potential's cell as it was.", "The energies of the metals with a U, and of O₂, F₂ and Cl₂, each have a shift that is fitted to measured formation enthalpies.", "A label such as O1 counts that element's sites, in the structure's order.", "The formation energy is relative to hcp Be, V's fitted energy, diamond Si and O₂'s fitted energy.", "Our list of phases has no other structure of this formula, so none was compared.", "In our tests on oxides, the gap in r²SCAN with a U missed measured ones by 0.5 eV on average, and was about as often too wide as too narrow.", "r²SCAN+U can choose the wrong magnetic order, or give one to a crystal that really has none."], "structure": {"cell": {"a": 9.446, "b": 9.209, "c": 5.209, "beta": 112.47}, "sites": [["Be", "4e", 0, 0.2013, 0.25], ["V", "4e", 0, 0.8959, 0.25], ["Si", "8f", 0.1898, 0.413, 0.6855], ["O", "8f", 0.0993, 0.2654, 0.5595], ["O", "8f", 0.1214, 0.0924, 0.1834], ["O", "8f", 0.1464, 0.4639, 0.9451]], "relaxed_in": "r²SCAN+U (U = 1 eV on V)", "before_relaxation": {"source": "a calculated one from the Alexandria database", "space_group": "C2/c", "cell": {"a": 9.631, "b": 9.342, "c": 5.304, "beta": 113.36}, "sites": [["Be", "4e", 0, 0.2012, 0.25], ["V", "4e", 0, 0.8914, 0.25], ["Si", "8f", 0.1922, 0.4137, 0.6785], ["O", "8f", 0.0986, 0.2675, 0.5563], ["O", "8f", 0.1197, 0.0929, 0.1852], ["O", "8f", 0.1499, 0.4671, 0.9338]]}}, "values": {"formation_energy_eV_per_atom": -2.893, "energy_above_hull_meV_per_atom": 40, "band_gap_eV": 3.03, "gap_is_direct": false, "least_direct_gap_eV": 3.1, "density_g_per_cm3": 3.36, "volume_Å3_per_atom": 10.47, "magnetic_order": "antiferromagnetic", "kind_of_order_is_decided_in_this_method": true, "net_moment_μB_per_formula_unit": 0.0, "dimensions_of_bonding": 3, "is_polar": false, "nearest_neighbours_Å": {"Si–O": 1.61, "Be–O": 1.63, "V–O": 2.11}, "neighbours": {"Be": "4 O (2 at 1.63 and 2 at 1.66 Å) [BeO₄, with angles of 101, 104, 106 and 138°]", "V": "6 O (2 at 2.11, 2 at 2.19 and 2 at 2.24 Å)", "Si": "4 O (1 at 1.61, 2 at 1.62 and 1 at 1.65 Å) [SiO₄ tetrahedron, angles 104 to 118°]", "O1": "1 Si at 1.61 Å, 1 Be at 1.63 Å and 1 V at 2.19 Å", "O2": "1 Si at 1.65 Å, 1 Be at 1.66 Å and 2 V at 2.11 and 2.24 Å", "O3": "2 Si at 1.62 Å (141° apart)"}, "shortest_distances_of_other_pairs_Å": {"Be–V": 2.75, "Be–Si": 3.01, "Si–Si": 3.06, "V–V": 3.23, "V–Si": 3.27}, "lowest_mixture_of_other_formulas": [{"formula": "Be2SiO4", "space_group": "R-3", "share_of_atoms": 0.35, "formation_energy_eV_per_atom": -3.096, "structure_is_from": "the Materials Project"}, {"formula": "V2SiO4", "space_group": "Fd-3m", "share_of_atoms": 0.35, "formation_energy_eV_per_atom": -2.609, "structure_is_from": "the Materials Project"}, {"formula": "SiO2", "space_group": "P3_221", "share_of_atoms": 0.3, "formation_energy_eV_per_atom": -3.12, "structure_is_from": "the Materials Project"}], "energy_above_that_mixture_meV_per_atom": 40}, "notes_on_the_results": {"notes": ["Through its 4 O, Be shares edges with 3 V, and corners with 4 Si. Through its 6 O, V shares edges with 3 Be and 2 V, and corners with 6 Si. Through its 4 O, Si shares corners with 2 Be, 3 V and 2 Si (Si–O–Si 141°).", "Occupations of the d shells' natural orbitals, out of 1 for each spin, with U = 1 eV on V: V, majority 0.99 × 2, 0.98, 0.14, 0.12 and minority 0.12, 0.10, 0.04, 0.03 × 2.", "The band gap is indirect, from the zone-boundary point k = (0, 1, 0) to Γ. The least direct gap lies at Γ. Here k is in the reciprocal axes of the conventional cell."]}, "run_times": {"relaxation_and_ground_state": ["The learned potential PET-OMat, first guess at the structure, which DFT may not use (20 atoms): 19 s on 4 vCPUs (AMD EPYC).", "r²SCAN+U single point, 7 runs (20 atoms): from 15 s (48 k-points, light settings) to 30 s (48 k-points, spin-polarised, light settings) on 4 vCPUs (Intel Xeon), summing to 2.5 min.", "r²SCAN+U single point, 10 runs (spin-polarised): from 4 s (40 atoms, 24 k-points, light settings) to 24 s (20 atoms, 192 k-points) on 16 vCPUs, summing to 2.3 min.", "r²SCAN+U relaxation, 2 runs (20 atoms, spin-polarised): 6 s (45 k-points, 7 steps) and 15 s (48 k-points, 6 steps) on 16 vCPUs (AMD EPYC).", "r²SCAN+U single point with band energies, 2 runs (20 atoms, 192 k-points, spin-polarised): 12 s (bands at 10 k-points) and 25 s (bands at 105 k-points) on 16 vCPUs.", "Together these used 63 vCPU-minutes."]}}